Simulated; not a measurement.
{"formula": "TlCoPaS3", "space_group": "Cmcm", "property": "plasma frequency and Fermi velocity", "method": {"name": "r²SCAN", "program": "The DFT code and BoltzTraP2 26.3.1", "known_error": "In our tests on 28 metals, its plasma frequencies missed the measured ones by 13% in the median and were mostly too high, most of all in the magnets Fe and FeSn, at 1.7 and 2.6 times the measured."}, "notes": ["BoltzTraP2 interpolated the bands from 898 irreducible k-points. The sums over the Fermi surface are at 300 K, without spin–orbit coupling. The plasma frequency is Drude's, unscreened. All electrons are taken to have one mean free path λ, which isn't calculated. Correlations that make electrons heavier are left out.", "In reality an actinide's 5f bands are much changed by spin–orbit coupling and by correlation, which are left out, so these figures are only a rough guide wherever those bands reach the Fermi level.", "These are the figures of the magnetic order that is given, and can change much with that order.", "The remaining notes are on the crystal's structure and ground state.", "Few compounds of Pa have been made, so a missing competing phase is likelier than usual.", "A partly filled 5f shell has several states in r²SCAN, and a calculation can end in one that is up to 0.1 eV per atom above the lowest, with another gap and another ranking of the magnetic orders.", "r²SCAN puts the filled 5f levels of protactinium too high and the empty ones too low, which can close a gap, and then makes its magnetic order unreliable.", "Without a U, r²SCAN can turn an insulating sulfide or selenide with moments into a metal, as r²SCAN did GaV₄S₈ in our tests, though most such metals had no gap in HSE06 either.", "r²SCAN can give a metal moments that are too large, or that the real one lacks, and can choose the wrong order.", "r²SCAN puts the magnetic metals Cr, Fe and Co too low in energy beside many of their compounds, so this crystal's energy above the hull may be too high."], "caution": "Some of these results are doubtful; see the notes after them.", "values": {"plasma_frequency_eV": 0.86, "rms_fermi_velocity_1e5_m_per_s": 1.59, "resistivity_times_mean_free_path_1e-16_ohm_m2": 114, "lowest_plasma_frequency_eV": 0.16, "highest_plasma_frequency_eV": 1.35, "resistivity_times_mean_free_path_along_best_axis_1e-16_ohm_m2": 47.6, "resistivity_times_mean_free_path_along_worst_axis_1e-16_ohm_m2": null, "spin_polarisation_of_current_percent": -100}, "structure": {"cell": {"a": 3.804, "b": 14.631, "c": 10.099}, "sites": [["Tl", "4c", 0, 0.2535, 0.25], ["Co", "4c", 0, 0.5332, 0.25], ["Pa", "4a", 0, 0, 0], ["S", "4c", 0, 0.9378, 0.25], ["S", "8f", 0, 0.3757, 0.5669]], "relaxed_in": "r²SCAN", "starting_structure": "a calculated one from the Alexandria database"}, "ground_state": {"method": "r²SCAN", "program": "dft", "energy_above_hull_meV_per_atom": 1, "magnetic_order": "ferrimagnetic", "kind_of_order_is_decided_in_this_method": false}, "notes_on_the_results": {"notes": ["The plasma frequency is 1.35 eV along a, 0.60 along c and 0.16 along b, with a root mean square of 0.86.", "The resistivity times λ is 47.6 × 10⁻¹⁶ Ω m² along a, 211 along c and 1800 along b, with a harmonic mean of 114. A product of over 999 isn't given as a value, since it is only rough, and the k-mesh's noise can make it far too low.", "The mean plasma frequency is 0.00 eV for the majority spin and 0.86 eV for the minority spin, which add in squares. In these sums the two spins have 0.00 and 0.26 states per eV and atom. With one relaxation time, the current's spin polarisation is 100%, in favour of the minority spin.", "A plasma frequency under 0.2 eV may be mostly the k-mesh's noise.", "In this method it has few carriers, whose number rests on a slight overlap of the bands, so these figures are only rough.", "The remaining notes are on the crystal's structure and ground state.", "The ground state's moments on protactinium are the spins alone, without the orbital moments that spin–orbit coupling brings. The real moments on protactinium, and their order, may be quite different, or they may vanish.", "The magnetic order is undecided, since the lowest states are too close to rank with confidence."]}, "run_times": {"this_property": ["r²SCAN single point with band energies, 8 runs (12 atoms, 432 k-points, spin-polarised): from 35 s (bands at 66 k-points) to 97 s (bands at 320 k-points) on 16 vCPUs (Intel Xeon), summing to 8.2 min.", "BoltzTraP2, band interpolation and Boltzmann transport, 4 runs (12 atoms, 7 bands): from 2 s (168 irreducible k-points) to 6 s (898 irreducible k-points) on 4 vCPUs (Intel Xeon), summing to 14 s.", "Together these used 2.2 vCPU-hours."]}}